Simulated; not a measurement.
{"formula": "Y2Ir2Zn", "space_group": "C2/c", "property": "plasma frequency and Fermi velocity", "method": {"name": "r²SCAN", "program": "The DFT code and BoltzTraP2 26.3.1", "known_error": "In our tests on 28 metals, its plasma frequencies missed the measured ones by 13% in the median and were mostly too high, most of all in the magnets Fe and FeSn, at 1.7 and 2.6 times the measured."}, "notes": ["BoltzTraP2 interpolated the bands from 6243 irreducible k-points. The sums over the Fermi surface are at 300 K, without spin–orbit coupling. The plasma frequency is Drude's, unscreened. All electrons are taken to have one mean free path λ, which isn't calculated. Correlations that make electrons heavier are left out."], "structure": {"cell": {"a": 9.998, "b": 5.395, "c": 7.802, "beta": 106.23}, "sites": [["Y", "8f", 0.1445, 0.1526, 0.1464], ["Ir", "8f", 0.1377, 0.3483, 0.5148], ["Zn", "4e", 0, 0.6339, 0.25]], "relaxed_in": "r²SCAN", "starting_structure": "a calculated one from the Alexandria database"}, "values": {"plasma_frequency_eV": 2.38, "rms_fermi_velocity_1e5_m_per_s": 3.34, "resistivity_times_mean_free_path_1e-16_ohm_m2": 32.8, "lowest_plasma_frequency_eV": 2.19, "highest_plasma_frequency_eV": 2.6, "resistivity_times_mean_free_path_along_best_axis_1e-16_ohm_m2": 26.9, "resistivity_times_mean_free_path_along_worst_axis_1e-16_ohm_m2": 40.1}, "ground_state": {"method": "r²SCAN", "program": "dft", "energy_above_hull_meV_per_atom": 23, "magnetic_order": "none"}, "notes_on_the_results": {"notes": ["The plasma frequency is 2.60 eV at 4° from c, 2.33 along b and 2.19 at 4° from the normal to the bc plane, with a root mean square of 2.38. On their own k-mesh, these sums have 0.39 states per eV and atom at the Fermi level.", "The resistivity times λ is 26.9 × 10⁻¹⁶ Ω m² at 3° from the normal to the ab plane, 34.1 along b and 40.1 at 3° from a, with a harmonic mean of 32.8.", "The remaining notes are on the crystal's structure and ground state.", "The crystal lies 23 meV per atom above another structure of this formula, one from OQMD in space group Immm."]}, "run_times": {"this_property": ["r²SCAN single point with band energies, 14 runs (10 atoms, 240 k-points): from 13 s (bands at 113 k-points) to 37 s (bands at 1,249 k-points) on 16 vCPUs (AMD EPYC), summing to 6.0 min.", "BoltzTraP2, band interpolation and Boltzmann transport, 4 runs (10 atoms, 6 bands): from 3 s (113 irreducible k-points) to 30 s (2,235 irreducible k-points) on 4 vCPUs (AMD EPYC), summing to 41 s.", "BoltzTraP2, band interpolation and Boltzmann transport (10 atoms, 6 bands, 6,243 irreducible k-points): 90 s on 32 vCPUs (AMD EPYC).", "Together these used 2.5 vCPU-hours."]}}